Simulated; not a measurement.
{"formula": "Ba2CrS4", "space_group": "Pnma", "property": "orbital make-up of the electronic states", "method": {"name": "r²SCAN+rVV10, with Löwdin's projections of the states", "program": "our DFT code", "known_error": "In our tests on 61 crystals, our DFT code and VASP agreed within 0.05 eV on a centre and 1 point on a share nine times in ten, but another choice of orbitals often changes a share by 10 to 60% of itself, and typically moves a centre by 0.1 eV, or by 0.3 for an early metal's d and 0.7 for a metal's p."}, "notes": ["Our DFT code projects the states on free atoms' orbitals, made orthogonal by Löwdin's method, and our own script averages over energy, so counts and shares are approximate.", "A shell's centre is the mean energy of the middle 80% of its filled states, over all its element's atoms, and its marks are the means around their 10% and 90% points. Its count includes its share of the bonds, so a formally empty shell has one too.", "Energies are from the valence-band top, and states are counted down to −17 eV. A shell may have gaps between its marks, so its centre is a mean and needn't be a level. Weight in a distant band can pull a mark far out, and the centre too.", "The shares of the highest filled and the lowest empty state are means over any states that are degenerate with them. Those within 0.3 eV can differ, since a flatter band nearby can outweigh that state.", "The rest of the states lies in shells that aren't named, such as most elements' outer s, or in no orbital, as between the atoms. Most metals' empty p shells aren't projected on, so their neighbours' counts and shares take in part of that weight.", "The empty d shell of Ba is projected on for the shares, and not for the counts.", "The d shell of Ba is wide enough to take in part of the neighbours' states, so its weight in the filled states can be too high.", "These states are calculated without spin–orbit coupling, which would split Ba 5p.", "The remaining notes are on the crystal's structure and ground state.", "Without a U, the gap in r²SCAN+rVV10 of a compound with moments on an open d shell can be several times too narrow.", "r²SCAN+rVV10 can choose the wrong magnetic order, or give one to a crystal that really has none."], "caution": "The crystal's structure or ground state is in some doubt; see the notes after the results.", "values": {"filled_shells": {"Ba 5p": {"electrons_per_atom": 6.0, "centre_eV": -12.97, "lower_mark_eV": -13.7, "upper_mark_eV": -11.9}, "Cr 3d": {"electrons_per_atom": 4.8, "centre_eV": -2.94, "lower_mark_eV": null, "upper_mark_eV": -0.5}, "S 3p": {"electrons_per_atom": 5.0, "centre_eV": -2.78, "lower_mark_eV": -4.1, "upper_mark_eV": -1.2}}, "shares_within_0.3_eV_of_the_valence_band_top_percent": {"S 3p": 50, "Cr 3d": 41, "Ba 5d": 5, "the rest": 3}, "shares_within_0.3_eV_of_the_conduction_band_bottom_percent": {"Cr 3d": 49, "S 3p": 32, "Ba 5d": 11, "the rest": 8}, "shares_of_the_highest_filled_state_percent": {"S 3p": 55, "Cr 3d": 37, "Ba 5d": 5, "the rest": 2}, "shares_of_the_lowest_empty_state_percent": {"Cr 3d": 43, "S 3p": 33, "Ba 5d": 19, "the rest": 5}, "other_spins_edge_below_the_valence_band_top_eV": 0.98, "other_spins_edge_above_the_conduction_band_bottom_eV": 0.68, "top_and_bottom_have_opposite_spins": false}, "structure": {"cell": {"a": 9.053, "b": 6.699, "c": 12.032}, "sites": [["Ba", "4c", 0.0248, 0.25, 0.1696], ["Ba", "4c", 0.3641, 0.25, 0.9067], ["Cr", "4c", 0.2694, 0.25, 0.5736], ["S", "4c", 0.0074, 0.25, 0.8994], ["S", "4c", 0.1931, 0.25, 0.4026], ["S", "8d", 0.1679, 0.5074, 0.6469]], "relaxed_in": "r²SCAN+rVV10", "starting_structure": "a calculated one from the Alexandria database"}, "ground_state": {"method": "r²SCAN+rVV10", "program": "our DFT code", "energy_above_hull_meV_per_atom": 25, "magnetic_order": "ferromagnetic", "kind_of_order_is_decided_in_this_method": false}, "notes_on_the_results": {"notes": ["Part of Cr 3d lies far down, among the s bands, which pull its lower mark down to −5.8 eV, so that isn't given as a value.", "The highest energy at which Ba 5p holds most of the states is −12.65 eV, with no empty range between that and the next filled states.", "The remaining notes are on the crystal's structure and ground state.", "The magnetic order is undecided, since the lowest states are too close to rank with confidence.", "The gap depends on the order: in r²SCAN+rVV10 and on the same k-points, another state, with opposed spins and no net moment, has a gap that is 0.18 eV wider."]}, "run_times": {"this_property": ["Our DFT code, r²SCAN+rVV10 single point with density of states, 2 runs (28 atoms, 60 k-points, 270-point k-mesh for the density of states, spin-polarised): 2.6 to 3.1 min each on 16 vCPUs (AMD EPYC).", "Of these, the runs added for the analysis of the shells (methods run: r²SCAN+rVV10) used 41 vCPU-minutes.", "Of these, the runs added for the analysis of the band edges (methods run: r²SCAN+rVV10) used 50 vCPU-minutes.", "A calculation may also rest on runs that weren't added for it."]}}